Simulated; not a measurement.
{"series": "The size of S on a site in metals", "what_changes": "the host", "about": "These values are gathered from the members' own records, and the series may have further members that aren't given here. A pair of members is compared in the methods that have both. The methods disagree on it if two put it in opposite orders, each by more than any stated margin, and it's otherwise too close to tell if one is within that margin. Signs are counted likewise. A percentage is null where the mean size is within the margin. Agreement between methods doesn't show that they're right.", "quantities": [{"quantity": "the relaxation volume, in Å³", "methods_and_checks": ["Plane-wave PAW DFT, from supercells' stresses, with each method on its own lattice. On about 4×4×4 k-points the main method (PBEsol, or RPBE in Fe, Co and Ni) missed 63 measured volumes of solutes and vacancies in elemental metals by just over 25% of their mean size on average, with every clear sign right, which narrowly fails a mark that was set beforehand. It was worst in iron and for both vacancies that were checked, whose contractions came out about twice the measured ones. No compound was checked. The series' departures from straight lines depend on the k-mesh, and are unsure."], "members": [{"member": "bcc Fe", "RPBE": 3.1, "PBEsol": -0.2}, {"member": "bcc Mo", "PBEsol": -3.6, "r²SCAN": -3.0, "RPBE": -2.5}, {"member": "bcc Nb", "PBEsol": -4.0, "r²SCAN": -3.6, "RPBE": -3.7}, {"member": "bcc Ta", "PBEsol": -1.7, "r²SCAN": -1.2}, {"member": "bcc W", "PBEsol": -1.8, "RPBE": -0.9}, {"member": "fcc Ag", "note": "In this host even 6×6×6 k-points leave a solute's relaxation volume somewhat uncertain."}, {"member": "fcc Al", "PBEsol": 4.4, "r²SCAN": 6.8, "RPBE": 6.9}, {"member": "fcc Au", "r²SCAN": 3.1, "RPBE": 3.3}, {"member": "fcc Co", "PBEsol": 0.4}, {"member": "fcc Cu", "PBEsol": 3.2, "r²SCAN": 4.0, "RPBE": 4.0}, {"member": "fcc Ir", "PBEsol": 1.7, "r²SCAN": 2.5, "RPBE": 2.4}, {"member": "fcc Ni", "RPBE": 2.3}, {"member": "fcc Pt", "PBEsol": 2.0, "RPBE": 3.4}, {"member": "fcc Rh", "PBEsol": 1.4, "r²SCAN": 2.2, "RPBE": 2.4}, {"member": "hcp Co"}, {"member": "hcp Ru", "PBEsol": 0.9, "r²SCAN": 1.6, "RPBE": 1.8}, {"member": "hcp Ti", "PBEsol": -7.6, "r²SCAN": -7.6, "RPBE": -7.1}]}]}